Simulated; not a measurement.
{"formula": "Ba2SrO3", "space_group": "Immm", "property": "surface energy and band edges", "of": {"face": "(1 0 1)", "termination": "BaO, with SrO at 1.23 Å beneath it as cut"}, "method": {"name": "r²SCAN on a slab, with HSE06 for the band edges that are marked so", "program": "dft", "known_error": "In our tests on ten faces, ionisation energies were on average 0.4 eV off in HSE06 and 0.8 in r²SCAN, and up to 1.1 and 1.7 too low (MgO), and seven faces' affinities 0.3 and 0.4 eV off on average, and up to 0.9 and 1.2; the surface energy is untested."}, "notes": ["The cut breaks 12.1 Ba–O (2.70 to 2.83 Å) and 6.1 Sr–O (2.61 Å) bonds per nm², for the two new faces together.", "The slab is bare and stoichiometric. A learned potential (PET-OMat) chose its cut and starting positions, from which r²SCAN relaxed it, with its middle held. A reconstruction may have been missed.", "The remaining notes are on the crystal's structure and ground state.", "The gap in r²SCAN is typically 20 to 30% too narrow, by our tests."], "structure": {"cell": {"a": 3.813, "b": 5.417, "c": 11.556}, "sites": [["Ba", "4i", 0, 0, 0.3346], ["Sr", "2a", 0, 0, 0], ["O", "2d", 0.5, 0, 0.5], ["O", "4j", 0.5, 0, 0.154]], "relaxed_in": "r²SCAN", "starting_structure": "a calculated one from the Alexandria database", "slab": {"atoms": 36, "thickness_A": 21.7, "surface_cell": {"a": 5.42, "b": 6.66, "gamma": 114.0}}}, "values": {"surface_energy_J_per_m2": 0.63, "ionisation_energy_eV": 3.17, "electron_affinity_eV": 0.59, "ionisation_energy_hse06_eV": 3.77, "electron_affinity_hse06_eV": 0.23, "tensile_surface_stress_averaged_over_directions_N_per_m": 0.7, "outer_atoms_move_out_from_slab_middle_A": {"Ba": 0.06, "O": -0.29}}, "ground_state": {"method": "r²SCAN", "program": "dft", "energy_above_hull_meV_per_atom": 21, "magnetic_order": "none"}, "run_times": {"this_property": ["The learned potential PET-OMat, first guess at the structure, which DFT may not use (6 atoms): 8 s on 4 vCPUs (AMD EPYC).", "The learned potential PET-OMat, screening and relaxations of candidate slabs, 3 runs (at most 128 atoms): from 41 s (1 face) to 3.2 min (14 faces) on 16 vCPUs, summing to 4.6 min.", "r²SCAN relaxation in a fixed cell, 7 runs (cell with vacuum): from 14 s (24 atoms, 15 k-points, 5 steps) to 27 s (42 atoms, 9 k-points, 4 steps) on 16 vCPUs, summing to 2.1 min.", "r²SCAN relaxation in a fixed cell (18 atoms, 15 k-points, cell with vacuum, 5 steps): 21 s on 4 vCPUs (AMD EPYC).", "r²SCAN single point, 5 runs (cell with vacuum): from 17 s (30 atoms, 16 k-points) to 25 s (48 atoms, 12 k-points) on 16 vCPUs (AMD EPYC), summing to 1.7 min.", "r²SCAN single point, 11 runs: from 6 s (6 atoms, 144 k-points) to 29 s (24 atoms, 16 k-points, cell with vacuum) on 4 vCPUs (AMD EPYC), summing to 2.9 min.", "r²SCAN single point with band energies, 4 runs (cell with vacuum): from 25 s (24 atoms, 24 k-points, bands at 33 k-points) to 61 s (48 atoms, 12 k-points, bands at 22 k-points) on 16 vCPUs (AMD EPYC), summing to 2.6 min.", "r²SCAN single point with band energies (6 atoms, 72 k-points, bands at 1 k-point): 7 s on 4 vCPUs (AMD EPYC).", "HSE06 single point (6 atoms, 72 k-points): 8 s on 16 vCPUs (AMD EPYC).", "HSE06 single point, 4 runs (cell with vacuum): from 83 s (18 atoms, 12 k-points) to 8.6 min (36 atoms, 6 k-points) on 16 vCPUs (AMD EPYC), summing to 21 min.", "Together these used 8.9 vCPU-hours.", "These runs were for 4 cuts of its faces together."]}}